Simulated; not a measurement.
{"formula": "CsRb2KV2O7", "space_group": "C2/m", "property": "electric field gradients and quadrupole couplings", "method": {"name": "r²SCAN", "program": "dft", "known_error": "In our tests on 74 crystals, 83 quadrupole couplings of various elements lay typically 10% from the measured ones, and within 25% four times in five, though small ones can be far off."}, "notes": ["The gradients are for atoms at rest. Vzz is the tensor's principal value of largest size. A coupling is the size of eQVzz/h, for the isotope's tabulated quadrupole moment Q (Stone, IAEA, INDC(NDS)-0833, 2021). A site's number counts its element's sites in the structure's order.", "The remaining notes are on the crystal's structure and ground state.", "In a chromate or an alkali metal's vanadate, the gap in r²SCAN can be too wide, as four were by 15 to 23% in our tests."], "caution": "Some of these results are doubtful; see the notes after them.", "values": {"sites": {"Cs": {"Vzz_1e21_V_per_m2": -10.5, "asymmetry": 0.97, "isotope": "133Cs", "quadrupole_coupling_size_MHz": 0.868, "highest_NQR_line_MHz": 0.167}, "Rb": {"Vzz_1e21_V_per_m2": -2.82, "asymmetry": 0.42, "isotope": "87Rb", "quadrupole_coupling_size_MHz": 9.09, "highest_NQR_line_MHz": 4.68}, "K": {"Vzz_1e21_V_per_m2": -3.32, "asymmetry": 0.25, "isotope": "39K", "quadrupole_coupling_size_MHz": 4.84, "highest_NQR_line_MHz": 2.45}, "V": {"Vzz_1e21_V_per_m2": 3.93, "asymmetry": 0.29, "Vzz_axis": "at 66° to its shortest bond (to O)", "isotope": "51V", "quadrupole_coupling_size_MHz": 4.94, "highest_NQR_line_MHz": 1.05}, "O1": {"Vzz_1e21_V_per_m2": 4.44, "asymmetry": 0.03, "isotope": "17O", "quadrupole_coupling_size_MHz": 2.75, "highest_NQR_line_MHz": 0.825}, "O2": {"Vzz_1e21_V_per_m2": -1.95, "asymmetry": 0.97, "isotope": "17O", "quadrupole_coupling_size_MHz": 1.21, "highest_NQR_line_MHz": 0.322}, "O3": {"Vzz_1e21_V_per_m2": 2.04, "asymmetry": 0.94, "isotope": "17O", "quadrupole_coupling_size_MHz": 1.26, "highest_NQR_line_MHz": 0.337}}}, "structure": {"cell": {"a": 10.515, "b": 6.534, "c": 7.603, "beta": 102.73}, "sites": [["Cs", "2a", 0, 0, 0], ["Rb", "4i", 0.3284, 0, 0.7963], ["K", "2c", 0, 0, 0.5], ["V", "4i", 0.3599, 0, 0.3124], ["O", "2d", 0, 0.5, 0.5], ["O", "4i", 0.218, 0, 0.3803], ["O", "8j", 0.1275, 0.2892, 0.8101]], "relaxed_in": "r²SCAN", "starting_structure": "a calculated one from the Open Quantum Materials Database"}, "ground_state": {"method": "r²SCAN", "program": "dft", "energy_above_hull_meV_per_atom": 26, "magnetic_order": "none"}, "notes_on_the_results": {"notes": ["By Löwdin's projections, V's d orbitals hold 3.34 electrons, and dxy + dx²−y² − (dxz + dyz)/2 − dz² is +0.16, with z along the axis of Vzz. These counts move charge from anions to cations, so they compare only between sites with like neighbours, and to about 0.03 electron. A positive imbalance makes Vzz more positive, but uneven p orbitals, which aren't counted, often outweigh it.", "Where the asymmetry is near 1, Vzz's sign and axis say little."]}, "run_times": {"this_property": ["r²SCAN single point with electric field gradients (13 atoms, 144 k-points): 29 s on 4 vCPUs (Intel Xeon).", "r²SCAN single point (13 atoms, 144 k-points): 42 s on 4 vCPUs (Intel Xeon).", "Together these used 4.7 vCPU-minutes."]}}